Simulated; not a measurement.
{"formula": "Ti0.5Mg0.5B2", "space_group": "P6/mmm", "property": "random alloy", "of": {"alloy": "Ti1-xMgxB2", "x": 0.5}, "method": {"name": "r²SCAN on a special quasirandom cell of 60 atoms, at 0 K and without the entropy of mixing", "program": "The DFT code, and icet 4.0 for the arrangement", "known_error": "We have no test on such alloys, and in our tests on eight alloys of two metals, the mixing energy missed the measured or fitted one by 17 meV per atom on average, and by 48 in Cu–Au."}, "notes": ["Neither end member was found to have moments, and the cell was calculated without spin.", "The distances are means over each shared site's 12 nearest atoms.", "The formation energy is relative to hcp Mg, ω-Ti (lower in r²SCAN than its usual form) and α-rhombohedral B."], "caution": "Some of these results are doubtful; see the notes after them.", "values": {"mixing_energy_meV_per_atom": 58.9, "interaction_parameter_eV_per_shared_site": 0.707, "formation_energy_eV_per_atom": -0.59, "density_g_per_cm3": 3.56, "volume_Å3_per_atom": 8.98, "volume_above_vegards_law_percent": -0.5, "mean_nearest_neighbour_distances_Å": {"Ti–B": 2.41, "Mg–B": 2.45}}, "structure": {"cell": {"a": 3.045, "c": 3.356}, "sites": [[{"Ti": 0.5, "Mg": 0.5}, "1a", 0, 0, 0], ["B", "2d", "1/3", "2/3", 0.5]], "relaxed_in": "r²SCAN", "starting_structure": "one between the relaxed TiB2 and MgB2, both begun in the structure of TiB2, which is a measured one from the Crystallography Open Database"}, "ground_state": {"method": "r²SCAN", "program": "dft", "energy_above_hull_meV_per_atom": 59}, "notes_on_the_results": {"notes": ["The mixing energy takes the end members on the cell's own k-points, and would be 59.0 meV per atom with them on their usual meshes. In our tests on small cells of metals, the k-points left errors of up to 4 meV per atom in the mixing energy.", "The structure is the supercell's average, in TiB2's symmetry, and the atoms lie up to 0.12 Å from its sites. A learned potential took the relaxation's first steps, and DFT finished it.", "Another structure of this formula, one from OQMD in space group P6/mmm, lies 35 meV per atom below the crystal. That structure has a formation energy of −0.625 eV per atom and 9.1 Å³ per atom, and is listed with 6 atoms in its primitive cell. On its own mesh of k-points, that structure's gap is zero in r²SCAN."]}, "run_times": {"this_property": ["r²SCAN single point, 5 runs (3 atoms): from 3 s (448 k-points, spin-polarised) to 16 s (3,600 k-points) on 4 vCPUs, summing to 30 s.", "r²SCAN relaxation, 2 runs (3 atoms): 4 s (12×12×12 k-mesh, 6 steps) and 20 s (10,164 k-points, 7 steps) on 4 vCPUs.", "r²SCAN single point with band energies (3 atoms, 2,028 k-points, bands at 580 k-points): 4 s on 4 vCPUs (Intel Xeon 6975P-C).", "The learned potential PET-MAD, first guess at the structure, which DFT may not use (3 atoms): 11 s on 4 vCPUs (AMD EPYC).", "r²SCAN single point, 5 runs (3 atoms): from 3 s (1,440 k-points, light settings) to 21 s (3,600 k-points) on 4 vCPUs (Intel Xeon), summing to 36 s.", "r²SCAN single point (60 atoms, 180 k-points): 2.7 min on 16 vCPUs (Intel Xeon).", "r²SCAN relaxation, 3 runs (3 atoms): from 5 s (648 k-points, 4 steps) to 8 s (1,584 k-points, 6 steps) on 4 vCPUs (Intel Xeon), summing to 20 s.", "r²SCAN relaxation, 2 runs: 10 s (3 atoms, 9,196 k-points, 7 steps) and 2.5 min (60 atoms, 80 k-points, 5 steps) on 16 vCPUs (Intel Xeon).", "r²SCAN single point with band energies (3 atoms, 1,859 k-points, bands at 500 k-points): 7 s on 4 vCPUs (Intel Xeon).", "The learned potential PET-MAD, relaxations of the shaken end members, with the choice of their supercell (60 atoms): 37 s on 4 vCPUs (AMD EPYC).", "icet and the learned potential PET-MAD, search for a special quasirandom structure, and its relaxation to start DFT from (60 atoms): 30 s on 4 vCPUs (AMD EPYC).", "Together these used 99 vCPU-minutes.", "Its runs, timed or not, include those on its pure end members."]}}